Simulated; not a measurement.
{"fragment": "Si3H8", "formula": "Si3H8", "covered_by": "F*, 8 in the cell, or 5.1 a nm²", "face": "PtSi(011)", "about": "Part of a network of reactions for the thermal atomic layer deposition of PtSi on itself. The slab was cut from the crystal at rev-vdW-DF2's lattice (a = 5.657, b = 3.626, c = 5.967 Å), and is 8.2 Å thick, with its lowest 50% of atoms held and Si outermost. In rev-vdW-DF2 it had the lowest surface energy of 37 endings of 9 low-index faces that aren't polar, each in its smallest cell, at chemical potentials midway between those of the film's equilibria with its two neighbouring solids. In rev-vdW-DF2's tests of this slab with Cl, CO and an adatom, a finer k-mesh than the energies' moved an energy of adsorption by up to 0.02 eV (1.4%), and more held layers by 0.11 eV (9.7%), where the percentages are of those energies' mean size.", "method": "Plane-wave PAW DFT in our DFT code. rev-vdW-DF2 made the structures and vibrations, from starts that learned potentials proposed, and r²SCAN+rVV10, optB88-vdW and RPBE are single points on those structures. optB88-vdW is close kin to rev-vdW-DF2, so their agreement shows little. RPBE has no dispersion, so it binds large fragments too weakly, to the slab and to each other. A star marks what is adsorbed. Energies are electronic, with no zero-point energy unless they say so. PET-MAD ran with D3 dispersion. The slab is Pt48Si48, with its lowest 48 atoms held, in a cell of 1.58 nm² by 27.5 Å, with a dipole correction. Its k-mesh is 2×2 shifted for structures and 2×2 shifted for energies, which are extrapolated from a Gaussian smearing of 0.2 eV. Each energy had a search for lower electronic states. rev-vdW-DF2's also tested for a magnet, and the other methods have spin only where it found one. In a bond or a structure the slab's atoms are marked (s) and the layer's (l), and z is from the slab's highest atom under the layer alone. Atoms count as bonded within 1.22 times the sum of their covalent radii plus 0.1 Å, and hollows of different stacking aren't told apart. Wavenumbers are with the slab held still, so by the reduced mass the stretch of a bond to one of its atoms is too low, by up to about half where that atom is much the lighter. The layer is held still too, so the stretch of a heavy atom's bond to one of its light atoms can be several times too low. The layer's copies are spectators, and whatever the equation names is added to them. Every structure has that same count, which stay whole on the slab but are arranged anew, and its energy is taken against the layer alone, as its own search arranged it, which needn't be the lowest way. What is added can squeeze the spectators into the rest of a small cell, which can cost more than on a wide face at this coverage. Only a metal atom that is added, bare or in a complex, may bond to spectators, and not if one of its ligands is their like. Any other bond to one counts as another species, and so as another step. Whether such a layer would form, or last at a process's temperature, isn't tested here.", "the_layer_alone_in_rev-vdW-DF2": {"copies_by_their_bonds": {"F to 1 Si": 8}}, "known_errors": ["Against 9 binding energies of H, O and small molecules on Ru, Rh and Ir, derived from measurements, the mean absolute error was 0.33 eV (29% of the mean size) in rev-vdW-DF2, 0.49 (43%) in r²SCAN+rVV10, 0.33 (29%) in optB88-vdW and 0.29 (25%) in RPBE. In rev-vdW-DF2, all of them were too strong. RPBE's error is mostly that of NH₃ and two alkanes, which it binds too weakly or not at all. In rev-vdW-DF2, 7 differences between them of over 0.2 eV (0.61 on average) were 25% off, and 100% had the right sign. So rev-vdW-DF2 missed our pass mark (0.2 eV and 25%, with differences under 50% off and 85% right in sign). Trends between faces are barely tested. No measured case had a halogen, a precursor or a large ligand, or was on Mo or a compound.", "That check is of clean faces. Among spectators only two values were checked, water's binding among O on Ru and CO's barrier to burning among O on Rh (with 0.44 of a layer, against the measured 0.5), and the mean absolute error was 0.18 eV (20% of the mean size) in rev-vdW-DF2, 0.33 (37%) in r²SCAN+rVV10, 0.18 (21%) in optB88-vdW and 0.27 (30%) in RPBE. These are too few for a pass.", "A lower arrangement may exist. A fragment that is no step's reactant has seldom had such a start.", "Of 161 random states and tops on covered faces, a search twice as long from another seed found one lower by over 0.1 eV for 29 (18%), by 1.12 eV at most, and only a higher one for 25. It found one for 1 of the 2 that had none.", "In 14 random cases with no spin in the narrower cells, VASP's r²SCAN+rVV10 gave the saddles' heights over their two ends within 0.008 eV of this program's on average (1.0% of their mean size), and 0.04 eV at worst."], "search": "The learned potential PET-MAD relaxed 56 starts, and then 32 changes to the lowest. The starts brought the free molecule down onto the layer or into a hole in it, or took its poses from the clean face, so a lower form may lie behind a barrier. Some were set aside, as one of the slab's atoms left its site (24 starts); a spectator rose out of contact with the slab (4 starts). Another learned potential relaxed the lowest again. DFT relaxed 5 of the proposed structures.", "reaction": "Si3H8(g) → Si3H8*", "its_energy_eV": {"covered": {"rev-vdW-DF2": -0.52, "r²SCAN+rVV10": -0.61, "optB88-vdW": -0.66, "RPBE": 0.53, "range": "1.19 eV, 205% of their mean size (0.14 eV without RPBE)", "signs": "differ, but only by RPBE's"}, "clean": {"rev-vdW-DF2": -0.48, "r²SCAN+rVV10": -0.51, "optB88-vdW": -0.59, "RPBE": 0.3}}, "rise_from_the_clean_face_eV": {"rev-vdW-DF2": -0.03, "r²SCAN+rVV10": -0.09, "optB88-vdW": -0.06, "RPBE": 0.23, "range": "0.32 eV, 312% of their mean size (0.06 eV without RPBE)", "signs": "differ, but only by RPBE's"}, "in_rev-vdW-DF2": {"bonded": "no bond to the slab", "bonded_on_the_clean_face": "no bond to the slab", "bonds_to_the_slab_Å": "none, and the nearest contact is 2.13 Å", "own_bonds_Å": {"Si1–H2": 1.49, "Si1–H3": 1.49, "Si1–H4": 1.55, "Si1–Si5": 2.35, "Si5–H6": 1.49, "Si5–H7": 1.5, "Si5–Si8": 2.35, "Si8–H9": 1.49, "Si8–H10": 1.5, "Si8–H11": 1.49}, "bader_charge_e": 0.17, "bader_charges_e": {"Si1": 1.79, "Si5": 1.36, "Si8": 1.98}, "work_function_eV": {"the_layer_alone": 6.17, "with_it": 5.68}, "wavenumbers_cm-1": "43 56 66 70 88 103 139 219 298 331 378 433 455 467 561 591 656 684 803 848 871 893 903 908 916 1715 2052 2129 2152 2161 2171 2177 2188", "to_the_nearest_spectators_Å": ["Si1–F(l) 3.24", "Si1–F(l) 3.26", "Si1–F(l) 3.26"], "structure_Å": "Si1 0.00 0.00 2.73; H2 -0.98 -1.13 2.75; H3 1.32 -0.46 3.23; H4 0.21 0.30 1.22; Si5 -0.65 1.96 3.85; H6 -2.07 2.29 3.57; H7 -0.50 1.66 5.31; Si8 0.77 3.73 3.25; H9 2.17 3.47 3.69; H10 0.76 3.86 1.75; H11 0.27 5.01 3.85; F(l) 2.67 1.46 1.60; F(l) 1.86 -2.39 1.54; F(l) -2.96 0.68 1.54"}, "doubts": ["Some of these results are doubtful; see the notes after them."], "notes_on_the_results": {"doubts": ["On PET-MAD 11 of 56 starts of Si3H8* broke up, so it may split where it reaches the slab, as most of those starts put it in a ready hole in the layer. Its state is only the lowest that stayed whole."]}, "run_times": ["a search for a fragment's layers with the learned potential PET-MAD (120 atoms): 4,439 s on 16 vCPUs (AMD EPYC).", "anneals by molecular dynamics, and relaxations with a learned potential, and not DFT (104 atoms): 102 s on one shared H100.", "relaxations with a learned potential, and not DFT, 2 runs (104 to 115 atoms): 1 s each on one shared H100.", "rev-vdW-DF2 relaxation of a slab in our DFT code, 7 runs (104 to 115 atoms): 104 to 753 s each on 16 vCPUs (AMD EPYC, Intel Xeon).", "rev-vdW-DF2 single point on a slab in our DFT code, with a search for lower electronic states, 4 runs (104 to 115 atoms): 37 to 1,235 s each on 16 vCPUs (AMD EPYC, Intel Xeon).", "a search for a fragment's poses with the learned potential PET-MAD (107 atoms): 632 s on 16 vCPUs (AMD EPYC).", "a search for a fragment's poses among spectators with the learned potential PET-MAD (115 atoms): 651 s on 16 vCPUs (Intel Xeon).", "r²SCAN+rVV10 single point on a slab in our DFT code, with a search for lower electronic states, 2 runs (104 to 115 atoms): 185 to 528 s each on 16 vCPUs (AMD EPYC, Intel Xeon).", "optB88-vdW single point on a slab in our DFT code, with a search for lower electronic states, 2 runs (104 to 115 atoms): 48 to 65 s each on 16 vCPUs (AMD EPYC, Intel Xeon).", "RPBE single point on a slab in our DFT code, with a search for lower electronic states, 2 runs (104 to 115 atoms): 48 to 58 s each on 16 vCPUs (Intel Xeon).", "rev-vdW-DF2 force constants of an adsorbate by finite differences in our DFT code, 2 runs (115 atoms): 1,552 to 2,506 s each on 16 vCPUs (Intel Xeon)."]}